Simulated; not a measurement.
{"formula": "Cr3Ge", "space_group": "Pm-3n", "property": "phonon-limited electrical resistivity", "method": {"name": "An attempt at harmonic phonons and their coupling to each spin's electrons by linear response in PBEsol, without spin–orbit coupling", "program": "dft", "known_error": "It leaves out magnons and disorder of the spins, and in our tests it gave 0.24 to 0.79 times the measured resistivities of seven magnets that are ordered at 300 K, and Fe's current a polarisation of 21%, against 77% measured in a film (arXiv:2412.20531)."}, "notes": ["It's in PBEsol since the DFT code's linear response in r²SCAN doesn't take magnets.", "The remaining notes are on the crystal's structure and ground state.", "r²SCAN puts the magnetic metals Cr, Fe and Co too low in energy beside many of their compounds, so one that has been made can seem unstable, most of all where that element is among its competing phases.", "r²SCAN can give a metal moments that are too large, or that the real one lacks, and can choose the wrong order."], "caution": "The crystal's structure or ground state is in some doubt; see the notes after the results.", "values": {"resistivity_300K_microohm_cm": null}, "structure": {"cell": {"a": 4.676}, "sites": [["Cr", "6c", 0.25, 0, 0.5], ["Ge", "2a", 0, 0, 0]], "relaxed_in": "r²SCAN", "starting_structure": "a calculated one from the Materials Project"}, "ground_state": {"method": "r²SCAN", "program": "dft", "energy_above_hull_meV_per_atom": 37, "magnetic_order": "antiferromagnetic"}, "notes_on_the_results": {"notes": ["No value is given. PBEsol loses its moments, so the response would be of another state than the ground state's. Either state may be the real one.", "The remaining notes are on the crystal's structure and ground state.", "In its magnetic order, a distortion strains the crystal by up to 0.8% and shifts atoms by up to 0.01 Å, which is averaged out in the structure that is given."]}, "run_times": {"this_property": ["PBEsol single point, 3 runs (8 atoms): from 8 s (108 k-points, spin-polarised) to 42 s (11×11×11 k-mesh, spin-polarised) on 4 vCPUs (AMD EPYC), summing to 59 s.", "PBEsol relaxation (8 atoms, 500 k-points, 7 steps): 13 s on 4 vCPUs (AMD EPYC).", "Together these used 4.8 vCPU-minutes."]}}